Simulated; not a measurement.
{"formula": "La3Ni3Zn", "space_group": "Cmcm", "property": "optical response and colour of a metal", "method": {"name": "r²SCAN", "program": "dft", "known_error": "In our tests on 21 metals, its reflectance near 633 nm missed the measured one by 4 percentage points in the median, but by 19 to 28 in copper, TiN and AuAl₂, and in an earlier test by 38 in VN."}, "notes": ["The spectrum is that of independent particles, without local fields or spin–orbit coupling. The free electrons' damping isn't calculated, but taken as 0.1 eV. The transitions between bands are smeared by 0.1 eV, and their lifetimes, which would smooth peaks and dips, are left out.", "A reflectance is a flat surface's at normal incidence, and the colour is that of its mirror reflection in daylight. They and ε are means over polarisations. The film is free-standing and has that mean ε, and the sunlight is AM1.5G. The sphere is far smaller than the wavelength, and a value for a range is a mean over photon energy.", "r²SCAN misplaces the f levels of La, so the transitions from or to them are unreliable.", "The lowest plasmon is taken as the first energy at which ε₁ rises through zero with an ε₂ under 2, or under 5 if that zero is sharp. The strongest peak of energy loss can lie far higher. Over 8 eV ε₁ often grazes zero, so the plasmon can be many eV wide, and another zero could have counted. Its energy hasn't been tested against measurement."], "values": {"unscreened_plasma_energy_of_free_electrons_eV": 2.75, "least_unscreened_plasma_energy_over_polarisations_eV": 2.32, "polarisation_of_plasmon_and_onset": "along a", "lowest_plasmon_eV": 12.17, "interband_onset_eV": null, "reflectance_percent": {"450 nm": 58, "550 nm": 57, "633 nm": 56, "650 nm": 57}, "permittivity_at_633_nm": {"ε1": -1.4, "ε2": 21}, "interband_ε2": {"0.5 eV": 84, "0.75 eV": 55, "1 eV": 43, "1.25 eV": 33, "1.5 eV": 28, "2 eV": 21, "3 eV": 14, "5 eV": 4.9}, "plasmonic_quality_−ε1/ε2_at_633_nm": 0.06, "colour_CIELAB": {"L*": 80, "a*": -1, "b*": -1, "C*": 1}, "sunlight_absorbed_by_an_opaque_piece_percent": 38, "daylight_through_a_10_nm_film_percent": 20, "width_of_hyperbolic_range_eV": 0.0, "absorption_of_a_small_sphere_in_water_um2_per_um3": {"400 to 700 nm": 14, "700 to 1350 nm": 4.7}, "mean_interband_ε2_from_800_to_2500_nm": 45}, "structure": {"cell": {"a": 4.284, "b": 10.061, "c": 13.655}, "sites": [["La", "4c", 0, 0.0067, 0.25], ["La", "8f", 0, 0.2877, 0.1043], ["Ni", "4c", 0, 0.7034, 0.25], ["Ni", "8f", 0, 0.4286, 0.5829], ["Zn", "4a", 0, 0, 0]], "relaxed_in": "r²SCAN", "starting_structure": "a calculated one from the Materials Project"}, "ground_state": {"method": "r²SCAN", "program": "dft", "energy_above_hull_meV_per_atom": 0, "magnetic_order": "none"}, "notes_on_the_results": {"notes": ["The free electrons' plasma energy is 2.75 eV (3.3 along a, 2.3 along b and 2.5 along c). The plasmon is given for light polarised along a, where the crystal conducts best. With the transitions between bands, the lowest plasmon lies at 12.17 eV, where that polarisation's ε₁ rises through zero and ε₂, with the free electrons' part, is 0.69.", "For light polarised along a, the ε₂ of the transitions between bands is already over 1 at 0.3 eV, the lowest energy that is looked at, so no onset is given. A clear window, in which it stays under 1 just above the plasmon, is looked for only where the plasmon lies under 5 eV.", "At 633 nm, by axis, ε is −2.5 + 19i along a, 1.7 + 25i along b and −3.2 + 20i along c.", "The absorption of a small sphere of it in water has no strong, clear peak between 0.5 and 5 eV, but rises to 108 μm² per μm³ by 5 eV. The sphere's plasmon needs ε₁ near −3.5 and a small ε₂.", "From 1.32 eV to 2.15 eV, ε₁ is negative for one polarisation and positive for another, and that is the widest of several such stretches. But to count as hyperbolic it has to be larger in size than ε₂ in both, and no such range is 0.05 eV wide. Within that stretch it comes nearest at 1.51 eV, where ε is −9.6 + 26i along a, 2.3 + 28i along b and −8.4 + 29i along c."]}, "run_times": {"this_property": ["r²SCAN single point with independent-particle optics (14 atoms, 240 k-points, 186 empty bands): 86 min on 4 vCPUs (AMD EPYC)."]}}